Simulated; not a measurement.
{"material": "amorphous SiO₂/largely crystalline HfO₂ with an oxide layer of 50% Al and 50% Tc", "family": "dipole layers between amorphous silica and largely crystalline hafnia", "design": {"dopant": "Tc", "codopant": "Al", "share": 50}, "added_cations_1e14_per_cm2": {"Al": 3.63, "Tc": 3.63}, "method": "Learned potentials made this structure. NEP89 quenched the two films, and PET-MAD relaxed them, and then, with every mass set to 25 u, melted the middle of the stack at 5000 K, held it at 3200 K for 4.5 ps, cooled it to 1400 K in 9 ps and then to 100 K, and relaxed it. r²SCAN at 500 eV (PAW, Γ point, dipole correction) then relaxed it for up to 12 steps, towards 0.12 eV/Å. Atoms tagged 0 stayed where the potentials put them, and those tagged 2 moved as one body. The undoped stacks' and crystalline oxides' values were calculated beforehand in the DFT code, with the same PAW files. A threshold shift is the vacuum step of a blank, which is the same stack with a layer of HfO₂, less this stack's. In trials with Tc alone, no chain of bonds joined the silica to the hafnia in 8 of 11 cells. The shift of such a cell is that of two separate faces with the oxide between them, and not of a bonded gate stack.", "check_against_measurements": "This method missed its check: for six elements, differences between mean shifts were 0.32 V off, where 0.25 was allowed and predicting no change gives 0.44. That supports a large change's direction, and not its size. The other quantities are unchecked. Measured with Al alone, in other stacks: +40 mV for each 10¹⁴/cm² (Suarez-Segovia et al., IEEE Electron Device Letters), and +0.12 V for 0.56 nm of its oxide (Zheng et al., IEEE Transactions on Electron Devices, 2022). No measured shift was compared for Tc.", "limits": "There is no silicon channel, gate metal or fixed charge, and the layer was put at the interface by hand. The potentials have no explicit long-range electrostatics. PET-MAD's energies favour large dipoles more than r²SCAN's do, so it probably exaggerates differences between layers. The slab's free faces can set its gap. The melt's height is fixed by an assumed volume for each oxide, which the added thickness mostly repeats.", "note": "This is one small glass. Its step scatters from glass to glass by 0.6 to 1.2 V, depending on the layer, so only the mean of many is a prediction. A state's shares are as the DFT code divides it among the atoms, and another division would give other shares.", "zero_of_the_shifts": "The blank only adds HfO₂ to HfO₂, which should shift nothing, yet its vacuum step lies 0.26 ± 0.05 V from that of the stack with no layer, for an unknown cause. So the zero of these shifts is unsure by about that much, and those from the blank were mostly more negative than the measured ones.", "r2SCAN": {"vacuum_step_hafnia_less_silica_eV": -0.545, "slab_gap_eV": 0.838, "highest_filled_state_shares": {"O": 0.95, "Si": 0.0, "Hf": 0.05, "Tc": 0.0, "Al": 0.0}, "lowest_empty_state_shares": {"O": 0.49, "Si": 0.01, "Hf": 0.0, "Tc": 0.49, "Al": 0.01}, "threshold_shift_V": -1.073, "largest_force_left_eV_per_angstrom": 0.877, "dopants": {"Al": {"effective_coordination_number": 4.12, "oxygen_bond_angstrom": 1.784, "share_of_its_oxygens_on_Si": 0.08, "share_of_its_oxygens_on_Hf": 0.69}, "Tc": {"effective_coordination_number": 3.92, "oxygen_bond_angstrom": 1.731, "share_of_its_oxygens_on_Si": 0.12, "share_of_its_oxygens_on_Hf": 0.35}}, "Si_O_Si_bridges": 45, "oxygens_on_one_Si": 6, "O_O_bonds": 0}, "structure_from_the_learned_potentials": {"cell_angstrom": [10.5, 10.5, 30.0], "elements": "O O O O Si O Si O O O O O Si O O Si Si Si O Si Si O O O Si O Si O O Si O O O Si O O O O O Si Si O O Si O O O O O Si Si O O O O O O Si Si O Si O O O Si Si O O Si O O Si O O Hf Hf O O O O O O O O O Hf Hf O Hf O Hf Hf Hf Hf O O Hf O Hf O O O O O O O O Hf Hf O Hf Hf Hf O O O Hf O O O O O O Hf O Hf O O O O O O Hf Hf O O O Hf O O O O Hf Hf O Tc O O O O Al Al O O Al O O Al O O Tc Tc O Tc O O O O O O O O", "tags": "1011000011011110101110010000111011011111000100010111010000001110010100101121121211222112121112222122121112122222112222212112111112122121111222121111111111111111111111111111", "positions_angstrom": [[4.005, 8.125, 9.927], [8.443, 6.073, 7.588], [6.239, 5.3, 12.238], [5.255, 9.915, 11.545], [9.724, 2.888, 8.07], [2.887, 0.908, 7.774], [4.263, 3.494, 6.742], [10.034, 6.24, 5.579], [0.781, 9.089, 9.94], [1.89, 2.107, 12.485], [4.219, 4.968, 6.075], [8.747, 5.897, 12.379], [3.386, 1.878, 9.061], [4.29, 5.642, 10.612], [6.195, 4.483, 16.799], [7.697, 0.242, 5.6], [1.155, 2.783, 11.244], [8.454, 5.959, 5.955], [7.284, 1.18, 11.064], [0.807, 6.009, 10.805], [4.746, 5.945, 12.155], [3.634, 6.554, 7.937], [2.22, 6.694, 5.773], [10.15, 1.995, 11.41], [1.938, 1.7, 6.688], [7.77, 4.581, 5.365], [6.352, 8.117, 5.859], [4.83, 7.526, 5.715], [7.669, 5.395, 9.929], [5.941, 0.412, 10.477], [8.093, 3.485, 11.552], [3.028, 2.708, 5.986], [8.902, 8.834, 8.791], [9.01, 5.605, 9.01], [8.655, 2.882, 6.882], [8.932, 2.07, 9.235], [4.759, 7.545, 12.372], [0.92, 7.228, 11.901], [2.082, 2.318, 9.963], [8.607, 2.133, 10.822], [7.491, 9.409, 8.243], [9.236, 10.458, 5.156], [0.541, 7.594, 7.673], [1.11, 8.858, 11.562], [6.641, 9.567, 5.127], [3.904, 3.24, 8.334], [10.012, 4.357, 8.704], [6.527, 9.905, 9.393], [6.643, 8.289, 7.442], [3.522, 6.626, 9.531], [7.63, 5.004, 11.497], [2.688, 9.214, 11.841], [7.672, 0.173, 7.234], [0.279, 9.823, 12.521], [0.144, 10.117, 7.441], [0.609, 8.67, 5.272], [5.844, 3.1, 6.571], [0.024, 8.908, 8.521], [0.727, 7.261, 6.073], [7.322, 1.73, 5.047], [3.07, 4.818, 14.699], [0.879, 4.426, 11.281], [1.988, 6.246, 9.759], [1.306, 0.767, 5.516], [0.179, 10.134, 5.81], [4.172, 8.735, 11.431], [0.671, 2.4, 7.489], [9.824, 4.71, 16.626], [3.73, 6.478, 6.339], [7.495, 7.1, 5.313], [4.692, 1.297, 9.868], [7.357, 3.101, 5.954], [5.3, 0.213, 18.959], [2.68, 7.41, 20.231], [7.42, 7.044, 24.524], [3.634, 1.354, 19.515], [1.594, 6.182, 17.353], [8.568, 1.794, 24.952], [4.351, 3.266, 19.132], [8.894, 3.546, 23.139], [10.154, 1.698, 21.32], [0.071, 8.71, 21.207], [3.318, 5.29, 24.95], [0.92, 3.541, 22.947], [0.881, 8.794, 24.905], [0.893, 10.475, 20.837], [0.742, 1.002, 13.667], [8.57, 8.792, 24.953], [5.796, 3.661, 20.492], [6.169, 3.546, 22.94], [0.617, 3.572, 20.79], [5.729, 9.359, 17.531], [8.938, 5.136, 18.541], [7.421, 3.544, 24.526], [3.324, 8.798, 24.949], [6.128, 8.796, 24.894], [4.76, 8.796, 23.419], [7.151, 2.09, 20.538], [10.012, 8.795, 23.43], [3.323, 1.795, 24.948], [2.028, 0.355, 14.962], [3.64, 3.544, 23.132], [4.64, 1.104, 13.23], [9.698, 3.362, 19.297], [4.652, 1.243, 16.008], [3.644, 7.045, 23.139], [4.073, 9.258, 16.616], [4.76, 1.796, 23.419], [7.423, 0.043, 24.526], [0.879, 1.796, 24.907], [10.011, 1.795, 23.431], [2.173, 3.543, 24.529], [6.216, 0.084, 20.859], [6.163, 3.012, 14.362], [8.893, 7.047, 23.134], [6.123, 5.295, 24.896], [2.173, 7.044, 24.53], [6.17, 7.043, 22.938], [0.922, 7.047, 22.946], [1.779, 2.23, 19.757], [3.643, 0.047, 23.132], [2.758, 10.357, 20.485], [0.059, 0.448, 19.073], [2.178, 0.044, 24.531], [5.775, 7.889, 18.809], [4.574, 7.156, 20.359], [0.024, 2.661, 14.467], [9.967, 6.612, 19.166], [4.79, 1.721, 21.245], [0.876, 5.299, 24.898], [9.954, 6.45, 10.001], [8.566, 5.297, 24.949], [4.757, 5.294, 23.421], [2.731, 4.761, 18.013], [6.127, 1.797, 24.893], [5.114, 8.872, 21.284], [10.189, 5.276, 21.378], [8.758, 1.387, 19.575], [1.538, 3.257, 17.236], [8.896, 0.044, 23.14], [0.922, 0.043, 22.95], [6.171, 0.044, 22.94], [0.797, 6.86, 20.632], [10.007, 5.298, 23.425], [7.673, 6.522, 17.584], [4.733, 2.164, 14.505], [3.846, 5.369, 13.369], [7.972, 1.071, 17.718], [1.781, 4.935, 19.875], [4.895, 5.35, 21.261], [0.111, 3.16, 16.094], [3.123, 0.143, 16.259], [7.588, 5.741, 14.852], [7.978, 10.161, 20.207], [1.059, 1.658, 18.108], [9.194, 0.436, 14.781], [9.992, 9.421, 16.914], [0.564, 5.906, 16.014], [10.211, 1.61, 16.876], [3.715, 4.944, 16.152], [5.983, 6.026, 17.405], [8.592, 6.747, 13.991], [2.587, 0.814, 17.766], [8.902, 0.088, 16.443], [5.542, 7.093, 16.17], [7.371, 9.61, 16.313], [1.512, 5.179, 14.73], [7.131, 4.692, 19.408], [7.818, 8.203, 13.78], [4.539, 5.836, 18.556], [3.26, 3.162, 14.415], [10.037, 7.0, 14.975]]}, "structure_after_r2SCAN": {"cell_angstrom": [10.5, 10.5, 30.0], "elements": "O O O O Si O Si O O O O O Si O O Si Si Si O Si Si O O O Si O Si O O Si O O O Si O O O O O Si Si O O Si O O O O O Si Si O O O O O O Si Si O Si O O O Si Si O O Si O O Si O O Hf Hf O O O O O O O O O Hf Hf O Hf O Hf Hf Hf Hf O O Hf O Hf O O O O O O O O Hf Hf O Hf Hf Hf O O O Hf O O O O O O Hf O Hf O O O O O O Hf Hf O O O Hf O O O O Hf Hf O Tc O O O O Al Al O O Al O O Al O O Tc Tc O Tc O O O O O O O O", "tags": "1011000011011110101110010000111011011111000100010111010000001110010100101121121211222112121112222122121112122222112222212112111112122121111222121111111111111111111111111111", "positions_angstrom": [[4.01, 8.141, 9.932], [8.443, 6.073, 7.588], [6.278, 5.309, 12.231], [5.235, 9.925, 11.585], [9.724, 2.888, 8.07], [2.887, 0.908, 7.774], [4.263, 3.494, 6.742], [10.034, 6.24, 5.579], [0.805, 9.07, 9.924], [1.9, 2.066, 12.471], [4.219, 4.968, 6.075], [8.802, 5.848, 12.373], [3.393, 1.87, 9.055], [4.365, 5.65, 10.554], [6.312, 4.363, 16.79], [7.697, 0.242, 5.6], [1.167, 2.767, 11.244], [8.454, 5.959, 5.955], [7.3, 1.152, 11.051], [0.814, 5.993, 10.809], [4.779, 5.93, 12.108], [3.634, 6.554, 7.937], [2.22, 6.694, 5.773], [10.159, 1.98, 11.393], [1.938, 1.7, 6.688], [7.77, 4.581, 5.365], [6.352, 8.117, 5.859], [4.83, 7.526, 5.715], [7.688, 5.392, 9.931], [5.936, 0.398, 10.491], [8.096, 3.46, 11.549], [3.028, 2.708, 5.986], [8.903, 8.833, 8.791], [9.02, 5.607, 9.005], [8.655, 2.882, 6.882], [8.938, 2.066, 9.229], [4.748, 7.525, 12.369], [0.887, 7.213, 11.91], [2.098, 2.316, 9.959], [8.613, 2.11, 10.816], [7.491, 9.409, 8.243], [9.236, 10.458, 5.156], [0.541, 7.594, 7.673], [1.097, 8.835, 11.549], [6.641, 9.567, 5.127], [3.904, 3.24, 8.334], [10.012, 4.357, 8.704], [6.535, 9.874, 9.419], [6.643, 8.289, 7.442], [3.546, 6.639, 9.525], [7.657, 4.982, 11.491], [2.672, 9.18, 11.86], [7.672, 0.173, 7.234], [0.222, 9.802, 12.458], [0.144, 10.117, 7.441], [0.609, 8.67, 5.272], [5.844, 3.1, 6.571], [0.024, 8.908, 8.521], [0.727, 7.261, 6.073], [7.322, 1.73, 5.047], [3.122, 4.795, 14.636], [0.878, 4.41, 11.279], [2.023, 6.247, 9.802], [1.306, 0.767, 5.516], [0.179, 10.134, 5.81], [4.163, 8.731, 11.445], [0.671, 2.4, 7.489], [9.94, 4.647, 16.594], [3.73, 6.478, 6.339], [7.495, 7.1, 5.313], [4.703, 1.26, 9.818], [7.357, 3.101, 5.954], [5.5, -0.002, 18.791], [2.878, 7.287, 20.162], [7.623, 6.88, 24.397], [3.852, 1.197, 19.306], [1.733, 6.139, 17.275], [8.771, 1.63, 24.824], [4.576, 3.105, 18.983], [9.097, 3.382, 23.012], [10.366, 1.543, 21.191], [0.273, 8.572, 21.082], [3.521, 5.127, 24.822], [1.124, 3.378, 22.819], [1.084, 8.63, 24.777], [1.122, 10.314, 20.7], [0.7, 0.963, 13.632], [8.772, 8.628, 24.825], [5.955, 3.491, 20.385], [6.372, 3.382, 22.812], [0.846, 3.422, 20.669], [5.787, 9.046, 17.403], [9.13, 5.047, 18.547], [7.624, 3.38, 24.398], [3.527, 8.634, 24.821], [6.331, 8.632, 24.766], [4.963, 8.632, 23.291], [7.345, 1.984, 20.387], [10.215, 8.631, 23.302], [3.526, 1.631, 24.82], [2.013, 0.2, 14.815], [3.843, 3.38, 23.004], [4.863, 1.779, 12.534], [9.888, 3.241, 19.202], [4.752, 0.846, 15.26], [3.847, 6.881, 23.012], [4.106, 9.108, 16.522], [4.962, 1.632, 23.291], [7.626, -0.121, 24.398], [1.082, 1.632, 24.779], [10.214, 1.632, 23.304], [2.376, 3.379, 24.401], [6.392, -0.078, 20.723], [6.199, 3.118, 14.45], [9.096, 6.884, 23.006], [6.326, 5.131, 24.769], [2.376, 6.88, 24.402], [6.373, 6.879, 22.81], [1.125, 6.883, 22.818], [2.005, 2.102, 19.606], [3.846, -0.117, 23.004], [2.966, 10.205, 20.277], [0.289, 0.332, 18.94], [2.381, -0.12, 24.403], [6.005, 7.684, 18.82], [4.759, 6.978, 20.344], [0.057, 2.669, 14.397], [10.167, 6.546, 19.076], [4.98, 1.555, 21.086], [1.079, 5.135, 24.77], [9.976, 6.448, 9.985], [8.769, 5.133, 24.821], [4.96, 5.13, 23.293], [2.879, 4.715, 17.899], [6.33, 1.633, 24.765], [5.299, 8.738, 21.174], [10.367, 5.108, 21.235], [8.986, 1.255, 19.537], [1.668, 3.218, 17.142], [9.099, -0.12, 23.012], [1.125, -0.12, 22.822], [6.374, -0.12, 22.812], [1.0, 6.723, 20.542], [10.21, 5.134, 23.297], [7.916, 6.388, 17.497], [4.821, 2.217, 14.162], [3.86, 5.275, 13.259], [8.19, 1.099, 17.628], [1.984, 4.816, 19.777], [5.045, 5.144, 21.17], [0.219, 3.099, 16.042], [3.223, -0.015, 16.007], [7.543, 5.982, 14.774], [8.188, 10.038, 20.124], [1.268, 1.549, 17.96], [9.181, 0.451, 14.7], [10.078, 9.375, 16.776], [0.646, 5.856, 15.987], [10.437, 1.485, 16.727], [3.845, 4.949, 16.039], [6.213, 5.876, 17.478], [8.69, 6.814, 13.92], [2.841, 0.817, 17.5], [8.972, 0.051, 16.368], [5.724, 7.032, 16.3], [7.44, 9.558, 16.308], [1.569, 5.16, 14.666], [7.219, 4.688, 19.283], [8.089, 8.33, 13.598], [4.675, 5.703, 18.534], [3.304, 3.107, 14.418], [10.111, 6.966, 14.939]]}, "run_times": ["melt and quench of 2 cells with the learned potential PET-MAD, 64 runs (172 atoms): 3,551 to 6,414 s each on 4 vCPUs (AMD EPYC, Intel Xeon).", "r²SCAN relaxation, 128 runs (172 atoms): 168 to 1,793 s each on 16 vCPUs (AMD EPYC, Intel Xeon).", "HSE06 single point, 2 runs (172 atoms): 1,101 to 1,253 s each on 16 vCPUs (AMD EPYC, Intel Xeon)."]}